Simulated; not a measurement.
{"formula": "In2GaSn3", "space_group": "C2/m", "property": "orbital make-up of the electronic states", "method": {"name": "r²SCAN, with Löwdin's projections of the states", "program": "our DFT code", "known_error": "In our tests on 61 crystals, our DFT code and VASP agreed within 0.05 eV on a centre and 1 point on a share nine times in ten, but another choice of orbitals often changes a share by 10 to 60% of itself, and typically moves a centre by 0.1 eV, or by 0.3 for an early metal's d and 0.7 for a metal's p."}, "notes": ["Our DFT code projects the states on free atoms' orbitals, made orthogonal by Löwdin's method, and our own script averages over energy, so counts and shares are approximate.", "A shell's centre is the mean energy of the middle 80% of its filled states, over all its element's atoms, and its marks are the means around their 10% and 90% points. Its count includes its share of the bonds, so a formally empty shell has one too.", "Energies are from the Fermi level, and states are counted down to −17 eV. A shell may have gaps between its marks, so its centre is a mean and needn't be a level. Weight in a distant band can pull a mark far out, and the centre too.", "Densities of states are of both spins, and are converged to about 5%, except beside narrow peaks and in dips. Those at the Fermi level are averaged over about 0.1 eV, so beside a steep edge they take in its tail.", "The rest of the states lies in shells that aren't named, such as most elements' outer s, or in no orbital, as between the atoms.", "These states are calculated without spin–orbit coupling, which would split In 5p and Sn 5p.", "The remaining notes are on the crystal's structure and ground state.", "r²SCAN puts grey tin, the reference for Sn, about 0.1 eV per atom too far below white tin, the metal (against the real difference in Mehl et al., arXiv:2010.07168). So a metal's formation energy can be about 0.1 eV too high for each Sn atom, as our fit to measured intermetallics also finds, with a wide scatter. That changes its energy above the hull only where elemental Sn is a competing phase."], "structure": {"cell": {"a": 7.278, "b": 12.527, "c": 7.398, "beta": 108.94}, "sites": [["In", "2a", 0, 0, 0], ["In", "2d", 0, 0.5, 0.5], ["In", "4g", 0, 0.3436, 0], ["Ga", "4h", 0, 0.1699, 0.5], ["Sn", "4i", 0.2202, 0, 0.7206], ["Sn", "8j", 0.2465, 0.1762, 0.2693]], "relaxed_in": "r²SCAN", "starting_structure": "a calculated one from the Alexandria database"}, "values": {"filled_shells": {"In 5s": {"electrons_per_atom": 1.3, "centre_eV": -5.02, "lower_mark_eV": -8.8, "upper_mark_eV": -1.5}, "In 5p": {"electrons_per_atom": 1.8, "centre_eV": -3.54, "lower_mark_eV": -8.7, "upper_mark_eV": -0.5}, "Ga 4s": {"electrons_per_atom": 1.2, "centre_eV": -6.2, "lower_mark_eV": -9.9, "upper_mark_eV": -2.1}, "Ga 4p": {"electrons_per_atom": 2.1, "centre_eV": -3.68, "lower_mark_eV": -8.6, "upper_mark_eV": -0.6}, "Sn 5s": {"electrons_per_atom": 1.4, "centre_eV": -6.93, "lower_mark_eV": -9.7, "upper_mark_eV": -2.5}, "Sn 5p": {"electrons_per_atom": 2.4, "centre_eV": -2.87, "lower_mark_eV": -7.1, "upper_mark_eV": -0.5}}, "states_at_the_fermi_level_per_eV_per_atom": 0.45, "mean_states_per_eV_per_atom_in_ranges_from_the_fermi_level": {"−1.5 to 0 eV": 0.5, "−0.3 to 0 eV": 0.47, "0 to 0.3 eV": 0.49, "0 to 1.5 eV": 0.5}, "shares_at_the_fermi_level_percent": {"Sn 5p": 50, "In 5p": 24, "Ga 4p": 10, "Sn 5s": 6, "In 5s": 6, "Ga 4s": 2, "the rest": 2}, "states_at_the_fermi_level_per_eV_per_atom_of_its_element": {"In 5s": 0.077, "In 5p": 0.32, "Ga 4s": 0.064, "Ga 4p": 0.28, "Sn 5s": 0.054, "Sn 5p": 0.45}}, "ground_state": {"method": "r²SCAN", "program": "our DFT code", "energy_above_hull_meV_per_atom": 110, "magnetic_order": "none"}, "notes_on_the_results": {"notes": ["Within 1.5 eV of the Fermi level the density of states, per eV and atom and averaged over about 0.1 eV, is highest (0.54) at −0.90 eV. Within 1.5 eV of the Fermi level it is lowest (0.45) at the Fermi level."]}, "run_times": {"this_property": ["Our DFT code, r²SCAN single point with density of states (12 atoms, 180 k-points, 1,210-point k-mesh for the density of states): 84 s on 16 vCPUs (Intel Xeon)."]}}